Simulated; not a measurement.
{"what": "the Si 2p XPS line at a defect", "defect": "interstitial H", "place": "7.5 Å into the Si from interface 2, Si(110) under SiO₂", "stack": "SiO₂ on Si(110)", "series": ["XPS lines: interstitial H in a stack of SiO₂ on Si(110), by its depth at interface 2, Si(110) under SiO₂"], "model": "The clean cell has 231 atoms and is 10.9 × 11.5 Å in the plane. It repeats 19 Å of Si and 12 Å of amorphous SiO₂, with no vacuum. In the plane the Si has r²SCAN's lattice constant (a = 5.444 Å). The film is one small, fully bonded network of about 2.3 g/cm³, which stands in for the glass. The channel's atoms with one, two and three bonds to O number 10, 1 and 0 at interface 1, and 10, 0 and 0 at interface 2. The cell is one of 48 networks that were annealed by switching bonds under a model of springs, with six H atoms on chosen sorts of site. The learned potential PET-MAD relaxed the lowest, and r²SCAN chose among eight for a low energy, a clean gap, a small field in the channel and a usual density. The cell was aged until 47 anneals and pushes with PET-MAD proposed nothing that r²SCAN put 0.01 eV lower. r²SCAN then relaxed its atoms and its period. A real interface has many local structures, and this is only one.", "method": "XPS binding energies by ΔSCF in VASP 6.6.1, with plane waves to 420 eV and PAW potentials, in the screened hybrid HSE06, the meta-GGA r²SCAN and the GGA PBEsol, each self-consistent. A binding energy is the total energy with one core electron taken from one atom, less the ground state's, with the atoms held. The valence electrons relax about the hole. The hole is spherical and has no spin, and the other core electrons are frozen, so there are no multiplets, spin–orbit splittings, satellites or widths. The structures were relaxed beforehand in our DFT code's HSE06. The runs have the one k-point (¼, ¼, ¼). The electron leaves the cell, and the hole's periodic images are removed by this study's own solution of Komsa and Pasquarello's model, with the layers' calculated optical permittivities. That leaves a lone hole at its nearest interface, with the thick layer on each side going on for ever, and with any layer of under 8.5 Å between them as it is. No layer has free carriers. The defect has the lowest form that a search found near its site, from starts that were built by rule or proposed by learned potentials. It's named as it was built, and its bonds show what it became. Only a few of the added and near atoms have a hole. Most near ones were picked for a bond to an added atom or for the largest change of their potential in our DFT code, so they aren't typical. Each charge has the spin that a search for lower electronic states found in our DFT code, and keeps it with the hole. Of the charges that stayed at the defect, those given are up to three that HSE06 has lowest as the Fermi level crosses the gap of Si, with the one at its top, and the neutral one of a bare O vacancy. None under −4 was tried, and those over +4 only for some impurities and added protons. The defect's own images are removed by that model too, with static permittivities, and its cell is lined up with the clean stack at the far atoms. The PAW files are H, O and Si_GW. VASP's warning from BRMIX comes once, as a charged cell's run starts from neutral atoms' densities, and is harmless there. Where mixing didn't settle, a run went on by direct minimisation, and any error from FEXCP is that first try's.", "known_errors": "Against measurements, this study's HSE06 values (r²SCAN's at metals) were off on average by 0.32 eV (28.4%) in 55 shifts of atoms at interfaces or defects (with the right sign in 50 of the 51 of 0.3 eV or more), 0.33 eV (12.1%) in 16 shifts between layers (with the right sign in 16 of the 16 of 0.3 eV or more) and 0.42 eV (42% of a typical shift of 1 eV) in 38 lines counted from another element's or from a metal's Fermi level. Our marks are 25% with nine right signs in ten for each of the first two groups, and 0.5 eV for the third. By those, the first misses. Without GeO₂'s values, whose miss led us to change Ge's PAW file, the first group was 0.29 eV (26.6%) off, and the first misses. 49 more measured values have no calculated one. A measured peak's assignment to a bonding is itself often inferred, and some were measured on another shell, as Ga's and Ge's 3d. Of the shifts in the first two groups, Si's 36 were 0.20 eV (10.8%) off. As a test of the frozen core, HSE06's shifts between gas molecules were set against all-electron ΔSCF in PySCF: Si 2p was, on average over 5 shifts, 0.26 eV (12%) too large. In r²SCAN, a cell of twice the area moved six shifts in three clean stacks by up to 0.04 eV (4% of a shift of 1 eV), and a 4 × 4 mesh of k-points by up to 0.01. A shift between two layers includes this model's interface dipole. Its error can only be judged from the band offsets, which have the functional's own error too. In our DFT code's HSE06 its barrier for holes from Si into amorphous SiO₂, as a mean over its interfaces, is 0.91 eV (20%) under the median of 4 laboratories' measurements. Over this study's defects the size checks average 0.02, 0.03 and 0.07 eV at charges 0, ±1 and ±2 (about 9, 3 and 6% of the initial-state changes), though far-reaching forms have none. At ±3 and ±4, where few have one, the correction for the defect's images averages 0.4 eV (25%). No higher charge has one, so those are the least sure. ", "notes": ["No value is given where the hole pulls an empty level under the filled ones, and draws electrons into it, which sudden photoemission need not do. That is so in r²SCAN and PBEsol for Si45 in charge +1 and Si56 in charge +1."], "conventions": "A shift is positive where the binding energy is higher, and counts from a layer's mean line in the clean stack: Si 2p from that of the Si. A mean line is that of the layer's regular inner atoms, with their mean initial state and the mean screening of up to three of them. A shift's initial-state part is that of the core's Kohn–Sham level in the ground state, and its final-state part is the rest, which comes from how the hole is screened. Each binding energy is calculated as a difference from the same line in a gas, and put on an absolute scale by the measured Si 2p at 107.3 eV in SiH₄ (as given in Ozaki, arXiv:1607.05544, 2016). A shift uses no measured value. The valence edge of Si is its bulk's, at the layer's middle in the clean stack, in each functional's own bands, and a crystal's includes spin–orbit coupling. Its distance from this cell's last filled level is our DFT code's, with r²SCAN's for PBEsol. A measurement from the Fermi level is higher by that level's height over the edge. An IAO charge is an atom's charge in our DFT code's intrinsic atomic orbitals, in HSE06, without the hole. Atoms keep their numbers in the clean stack. A depth counts from the plane that divides two layers, which an interface's own atoms can lie on either side of. Both interfaces are Si(110) under SiO₂. Added atoms follow the last. A change is an atom's binding energy with the defect, less its own in the clean stack. Places in Å count from the defect's centre, with z across the layers. A size check is what a cell of twice the area, relaxed again, would add to a line's initial-state part, going by the potential at that atom in our DFT code's HSE06. The values don't include it.", "mean_lines_of_the_clean_stack": [{"line": "Si 2p", "layer": "Si", "inner_atoms": 72, "of_which_a_hole_counts_in_the_mean": 1, "shift_eV": "the zero", "Si 2p binding energy from the valence edge of Si, eV": {"HSE06": 99.14, "r²SCAN": 99.28, "PBEsol": 99.59}, "standard_deviation_of_their_initial_state_shifts_in_PBEsol_eV": 0.04, "slope_of_the_layer's_initial_state_shifts_along_z_in_PBEsol_eV_per_nm": 0.02, "part of the line that is screening by the other layers, in the continuum model, eV": 0.02}, {"line": "Si 2p", "layer": "amorphous SiO₂", "inner_atoms": 17, "of_which_a_hole_counts_in_the_mean": 3, "shift_eV": {"HSE06": 3.9, "r²SCAN": 4.02, "PBEsol": 3.65}, "Si 2p binding energy from the valence edge of Si, eV": {"HSE06": 103.04, "r²SCAN": 103.3, "PBEsol": 103.24}, "standard_deviation_of_their_initial_state_shifts_in_PBEsol_eV": 0.13, "slope_of_the_layer's_initial_state_shifts_along_z_in_PBEsol_eV_per_nm": 0.04, "part of the line that is screening by the other layers, in the continuum model, eV": -0.26}], "the_same_atoms_in_the_clean_stack": [{"atom": "Si45", "place": "6.5 Å into the Si from interface 2", "bonds_angstrom": {"Si56": 2.355, "Si35": 2.359, "Si44": 2.363, "Si48": 2.364}, "iao_charge": 0.0, "Si 2p shift, eV": {"HSE06": 0.03, "r²SCAN": 0.03, "PBEsol": 0.03}, "parts_of_PBEsol's_shift_eV": {"initial_state": 0.03, "final_state": 0.0}}, {"atom": "Si48", "place": "6.5 Å into the Si from interface 2", "bonds_angstrom": {"Si60": 2.35, "Si28": 2.354, "Si39": 2.362, "Si45": 2.364}, "iao_charge": 0.0, "Si 2p shift, eV": {"HSE06": 0.02, "r²SCAN": 0.02, "PBEsol": 0.02}, "parts_of_PBEsol's_shift_eV": {"initial_state": 0.02, "final_state": 0.0}}, {"atom": "Si56", "place": "8.4 Å into the Si from interface 2", "bonds_angstrom": {"Si45": 2.355, "Si67": 2.358, "Si57": 2.358, "Si52": 2.358}, "iao_charge": 0.0, "Si 2p shift, eV": {"HSE06": 0.0, "r²SCAN": 0.0, "PBEsol": 0.0}, "parts_of_PBEsol's_shift_eV": {"initial_state": 0.0, "final_state": 0.0}}], "with_the_defect": [{"charge": "+1", "net_spin_moment_mu_B": 0, "Fermi levels at which our DFT code's HSE06 has it lowest of the charges that stayed at the defect, in eV over the valence edge of Si where that layer comes nearest, in a gap of 1.13 eV": [0.0, 0.78], "place": "7.6 Å into the Si from interface 2", "new_bonds_angstrom": {"Si45–H232": 1.59, "Si56–H232": 1.59}, "broken_bonds_angstrom": {"Si45–Si56": 3.12}, "atoms_with_a_hole": [{"atom": "Si45", "which": "bonded to the added H", "place": "6.2 Å into the Si from interface 2", "bonds_angstrom": {"H232": 1.591, "Si35": 2.338, "Si44": 2.35, "Si48": 2.351}, "iao_charge": 0.22, "Si 2p shift, eV": {"HSE06": 1.16}, "change_eV": {"HSE06": 1.13}, "size_check_eV": 0.01}, {"atom": "Si48", "which": "3.0 Å from the defect's centre", "place": "6.5 Å into the Si from interface 2", "bonds_angstrom": {"Si28": 2.345, "Si45": 2.351, "Si60": 2.351, "Si39": 2.363}, "iao_charge": 0.0, "Si 2p shift, eV": {"HSE06": 0.43, "r²SCAN": 0.41, "PBEsol": 0.36}, "parts_of_PBEsol's_shift_eV": {"initial_state": 0.36, "final_state": 0.0}, "change_eV": {"HSE06": 0.41, "r²SCAN": 0.39, "PBEsol": 0.34}, "parts_of_PBEsol's_change_eV": {"initial_state": 0.35, "final_state": -0.01}, "size_check_eV": 0.0}, {"atom": "Si56", "which": "bonded to the added H", "place": "8.7 Å into the Si from interface 2", "bonds_angstrom": {"H232": 1.593, "Si57": 2.338, "Si52": 2.338, "Si67": 2.345}, "iao_charge": 0.22, "Si 2p shift, eV": {"HSE06": 1.15}, "change_eV": {"HSE06": 1.15}, "size_check_eV": 0.01}], "near_atoms_angstrom": {"H232": [0.0, 0.0, 0.0], "Si45": [0.63, 0.0, -1.46], "Si56": [-1.15, 0.0, 1.1], "Si67": [0.42, 0.0, 2.83], "Si48": [1.85, -1.99, -1.16], "Si44": [1.85, 1.99, -1.17], "Si52": [-2.34, 1.99, 0.77], "Si57": [-2.34, -1.99, 0.79], "Si35": [-1.04, 0.0, -3.09], "Si54": [3.13, 1.92, 0.79], "Si60": [3.13, -1.92, 0.81], "Si63": [1.77, 1.93, 2.71], "Si68": [1.77, -1.93, 2.74], "Si55": [-0.92, -3.86, 0.77], "Si38": [0.42, 3.86, -1.13], "Si51": [-0.92, 3.86, 0.8], "Si39": [0.42, -3.86, -1.17]}, "PBEsol's initial-state changes of the near atoms' lines, with no hole, eV": {"Si45 2p": 0.95, "Si56 2p": 0.95, "Si67 2p": 0.35, "Si48 2p": 0.35, "Si44 2p": 0.35, "Si52 2p": 0.36, "Si57 2p": 0.37, "Si35 2p": 0.4, "Si54 2p": 0.3, "Si60 2p": 0.29, "Si63 2p": 0.29, "Si68 2p": 0.29, "Si55 2p": 0.29, "Si38 2p": 0.29, "Si51 2p": 0.29, "Si39 2p": 0.29}}, {"charge": "−1", "net_spin_moment_mu_B": 0, "Fermi levels at which our DFT code's HSE06 has it lowest of the charges that stayed at the defect, in eV over the valence edge of Si where that layer comes nearest, in a gap of 1.13 eV": [0.78, 1.13], "place": "8.2 Å into the Si from interface 2", "new_bonds_angstrom": {"Si48–H232": 1.7}, "atoms_with_a_hole": [{"atom": "Si45", "which": "2.6 Å from the defect's centre", "place": "6.5 Å into the Si from interface 2", "bonds_angstrom": {"Si48": 2.34, "Si56": 2.345, "Si44": 2.345, "Si35": 2.345}, "iao_charge": -0.01, "Si 2p shift, eV": {"HSE06": -0.53, "r²SCAN": -0.51, "PBEsol": -0.43}, "parts_of_PBEsol's_shift_eV": {"initial_state": -0.41, "final_state": -0.02}, "change_eV": {"HSE06": -0.56, "r²SCAN": -0.54, "PBEsol": -0.47}, "parts_of_PBEsol's_change_eV": {"initial_state": -0.44, "final_state": -0.03}, "size_check_eV": -0.01}, {"atom": "Si48", "which": "bonded to the added H", "place": "6.8 Å into the Si from interface 2", "bonds_angstrom": {"H232": 1.697, "Si60": 2.328, "Si39": 2.339, "Si45": 2.34, "Si28": 2.543}, "iao_charge": 0.07, "Si 2p shift, eV": {"HSE06": -0.46, "r²SCAN": -0.46, "PBEsol": -0.41}, "parts_of_PBEsol's_shift_eV": {"initial_state": -0.44, "final_state": 0.03}, "change_eV": {"HSE06": -0.48, "r²SCAN": -0.48, "PBEsol": -0.43}, "parts_of_PBEsol's_change_eV": {"initial_state": -0.45, "final_state": 0.02}, "size_check_eV": -0.01}, {"atom": "Si56", "which": "2.5 Å from the defect's centre", "place": "8.4 Å into the Si from interface 2", "bonds_angstrom": {"Si45": 2.345, "Si57": 2.354, "Si67": 2.357, "Si52": 2.359}, "iao_charge": 0.02, "Si 2p shift, eV": {"HSE06": -0.38, "r²SCAN": -0.37, "PBEsol": -0.32}, "parts_of_PBEsol's_shift_eV": {"initial_state": -0.32, "final_state": 0.0}, "change_eV": {"HSE06": -0.38, "r²SCAN": -0.38, "PBEsol": -0.32}, "parts_of_PBEsol's_change_eV": {"initial_state": -0.32, "final_state": 0.0}, "size_check_eV": -0.01}], "near_atoms_angstrom": {"H232": [0.0, 0.0, 0.0], "Si48": [1.0, 0.01, -1.37], "Si55": [-1.5, -1.91, 0.2], "Si56": [-1.51, 1.93, 0.23], "Si68": [1.21, 0.01, 2.17], "Si45": [-0.19, 1.99, -1.71], "Si39": [-0.19, -1.98, -1.73], "Si60": [2.63, 0.01, 0.29], "Si66": [-0.15, -1.91, 2.13], "Si57": [-2.86, 0.01, 0.21], "Si67": [-0.15, 1.93, 2.15], "Si28": [2.53, 0.0, -3.4], "Si40": [1.22, -3.85, -1.69], "Si35": [-1.59, 1.95, -3.59], "Si58": [3.94, -1.92, 0.19], "Si30": [-1.58, -1.93, -3.62], "Si44": [1.21, 3.88, -1.7]}, "PBEsol's initial-state changes of the near atoms' lines, with no hole, eV": {"Si48 2p": -0.45, "Si55 2p": -0.33, "Si56 2p": -0.32, "Si68 2p": -0.32, "Si45 2p": -0.44, "Si39 2p": -0.44, "Si60 2p": -0.43, "Si66 2p": -0.25, "Si57 2p": -0.27, "Si67 2p": -0.25, "Si28 2p": -0.56, "Si40 2p": -0.25, "Si35 2p": -0.27, "Si58 2p": -0.23, "Si30 2p": -0.27, "Si44 2p": -0.25}}], "agreement_of_the_functionals_on_the_changes": {"margin": 0.1, "all methods": {"on_each_atom's_sign": {"agree": 4, "disagree": 0}, "on_each_pair's_order": {"agree": 4, "disagree": 0, "too_close_to_tell": 2}}, "r²SCAN against HSE06": {"on_each_atom's_sign": {"agree": 4, "disagree": 0}, "on_each_pair's_order": {"agree": 4, "disagree": 0, "too_close_to_tell": 2}, "mean_difference": 0.0, "mean_absolute_difference_as_percent_of_the_mean_size": 2.2, "mean_absolute_difference_in_changes_between_atoms_as_percent_of_their_mean_size": 4.0}, "PBEsol against HSE06": {"on_each_atom's_sign": {"agree": 4, "disagree": 0}, "on_each_pair's_order": {"agree": 4, "disagree": 0, "too_close_to_tell": 2}, "mean_difference": 0.0325, "mean_absolute_difference_as_percent_of_the_mean_size": 14.8, "mean_absolute_difference_in_changes_between_atoms_as_percent_of_their_mean_size": 16.3}}, "median minutes for one hole on 32 CPUs, with each functional starting from the last one's orbitals": {"PBEsol": 3.2, "r²SCAN": 3.9, "HSE06": 13.5}, "run_times": ["single points of the ground state in VASP, in PBEsol, then r²SCAN, then HSE06, 3 runs (231 to 232 atoms): 1,434 to 2,218 s each on 32 vCPUs (AMD EPYC, Intel Xeon).", "single points with a core hole in VASP, in PBEsol, then r²SCAN, then HSE06, 13 runs (231 to 232 atoms): 803 to 1,848 s each on 32 vCPUs (AMD EPYC, Intel Xeon)."]}